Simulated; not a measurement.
{"formula": "PaSe2S", "space_group": "P2_1/m", "property": "electric field gradients and quadrupole couplings", "method": {"name": "r²SCAN+rVV10", "program": "dft", "known_error": "In our tests on 74 crystals, none a known magnet or with a U, 83 quadrupole couplings lay typically 10% from the measured ones, but small ones can be far off, and in four salts with nearly degenerate d orbitals Fe's Mössbauer splittings were mostly 1.6 to 3 times too large."}, "notes": ["The gradients are for atoms at rest. Vzz is the tensor's principal value of largest size. A coupling is the size of eQVzz/h, for the isotope's tabulated quadrupole moment Q (Stone, IAEA, INDC(NDS)-0833, 2021). A site's number counts its element's sites in the structure's order.", "Spin–orbit coupling is left out, which can move the gradients at and beside Pa. In our tests it moved some heavy elements' by next to nothing, and Bi's in Bi₂Se₃ by over half.", "The gradients are those of the magnetic state, whose order, uneven filling of the orbitals or slight distortion can give a site a gradient or an asymmetry that the structure's symmetry forbids. Where it makes a site's atoms differ, the largest is given. An NQR line leaves out the hyperfine field of that order, which would split it.", "The remaining notes are on the crystal's structure and ground state.", "Few compounds of Pa have been made, so a missing competing phase is likelier than usual."], "caution": "Some of these results are doubtful; see the notes after them.", "structure": {"cell": {"a": 5.405, "b": 3.978, "c": 9.178, "beta": 98.5}, "sites": [["Pa", "2e", 0.2095, 0.25, 0.3388], ["Se", "2e", 0.0867, 0.25, 0.8283], ["Se", "2e", 0.5793, 0.25, 0.8293], ["S", "2e", 0.7375, 0.25, 0.4511]], "relaxed_in": "r²SCAN+rVV10", "starting_structure": "a guess, made by putting other elements into another crystal's structure, and relaxing or resizing it with learned potentials"}, "values": {"sites": {"Pa": {"Vzz_1e21_V_per_m2": null}, "Se1": {"Vzz_1e21_V_per_m2": 33.5, "asymmetry": 0.02}, "Se2": {"Vzz_1e21_V_per_m2": 33.7, "asymmetry": 0.02}, "S": {"Vzz_1e21_V_per_m2": 1.66, "asymmetry": 0.39, "Vzz_axis": "along a", "isotope": "33S", "quadrupole_coupling_size_MHz": 2.78, "highest_NQR_line_MHz": 1.43}}}, "ground_state": {"method": "r²SCAN+rVV10", "program": "dft", "energy_above_hull_meV_per_atom": 0, "magnetic_order": "ferromagnetic", "kind_of_order_is_decided_in_this_method": false}, "notes_on_the_results": {"notes": ["In 10²¹ V/m², Vzz comes out as −22.6 (asymmetry 0.56) at Pa. That isn't given as a value, since the f shell may be partly filled, and this calculation can't be relied on for which of its orbitals are filled.", "By Löwdin's projections, S's p orbital along the axis of Vzz holds 1.47 electrons, and the two across it 1.48 each on average. These counts move charge from anions to cations, so they compare only between sites with like neighbours, and to about 0.03 electron. In our tests an imbalance of under 0.2 electron followed the gradient poorly.", "At Se1 and Se2, a coarser mesh of k-points may change the gradient by up to a quarter, or by 0.04 × 10²¹ V/m² where it is small.", "The remaining notes are on the crystal's structure and ground state.", "The magnetic order is undecided, since the lowest states are too close to rank with confidence. DFT often gives a metal weak moments that the real one lacks, so this one's may not be real."]}, "run_times": {"this_property": ["r²SCAN+rVV10 single point with electric field gradients, 2 runs (8 atoms, spin-polarised): 1.9 min (960 k-points) and 3.3 min (1,980 k-points) on 16 vCPUs (Intel Xeon).", "r²SCAN+rVV10 single point (8 atoms, 448 k-points, spin-polarised): 33 s on 16 vCPUs (AMD EPYC).", "Together these used 92 vCPU-minutes."]}}